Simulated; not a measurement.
{"formula": "V6Mn5Ni", "space_group": "Immm", "property": "plasma frequency and Fermi velocity", "method": {"name": "r²SCAN", "program": "The DFT code and BoltzTraP2 26.3.1", "known_error": "In our tests on 28 metals, its plasma frequencies missed the measured ones by 13% in the median and were mostly too high, most of all in the magnets Fe and FeSn, at 1.7 and 2.6 times the measured."}, "notes": ["BoltzTraP2 interpolated the bands from 4232 irreducible k-points. The sums over the Fermi surface are at 300 K, without spin–orbit coupling. The plasma frequency is Drude's, unscreened. All electrons are taken to have one mean free path λ, which isn't calculated. Correlations that make electrons heavier are left out.", "These are the figures of the magnetic order that is given, and can change much with that order.", "The remaining notes are on the crystal's structure and ground state.", "r²SCAN can give a metal moments that are too large, or that the real one lacks, and can choose the wrong order.", "r²SCAN's large moments on V made several metals' volumes over 5% too large in our tests."], "structure": {"cell": {"a": 4.185, "b": 5.935, "c": 12.575}, "sites": [["V", "4g", 0, 0.2498, 0], ["V", "8l", 0, 0.2493, 0.334], ["Mn", "2b", 0, 0.5, 0.5], ["Mn", "4i", 0, 0, 0.1673], ["Mn", "4j", 0.5, 0, 0.3359], ["Ni", "2c", 0.5, 0.5, 0]], "relaxed_in": "r²SCAN", "starting_structure": "a calculated one from the Alexandria database"}, "values": {"plasma_frequency_eV": 4.22, "rms_fermi_velocity_1e5_m_per_s": 3.79, "resistivity_times_mean_free_path_1e-16_ohm_m2": 11.8, "lowest_plasma_frequency_eV": 4.16, "highest_plasma_frequency_eV": 4.26, "resistivity_times_mean_free_path_along_best_axis_1e-16_ohm_m2": 10.8, "resistivity_times_mean_free_path_along_worst_axis_1e-16_ohm_m2": 12.5, "spin_polarisation_of_current_percent": -54}, "ground_state": {"method": "r²SCAN", "program": "dft", "energy_above_hull_meV_per_atom": 46, "magnetic_order": "ferrimagnetic"}, "notes_on_the_results": {"notes": ["The plasma frequency is 4.26 eV along c, 4.23 along b and 4.16 along a, with a root mean square of 4.22.", "The resistivity times λ is 10.8 × 10⁻¹⁶ Ω m² along b, 12.2 along c and 12.5 along a, with a harmonic mean of 11.8.", "The mean plasma frequency is 2.01 eV for the majority spin and 3.71 eV for the minority spin, which add in squares. In these sums the two spins have 0.27 and 0.35 states per eV and atom, with root-mean-square velocities of 2.74 and 4.44 × 10⁵ m/s. With one relaxation time, the current's spin polarisation is 54%, in favour of the minority spin."]}, "run_times": {"this_property": ["r²SCAN single point with band energies, 21 runs (12 atoms, 560 k-points, spin-polarised): from 26 s (bands at 93 k-points) to 82 s (bands at 470 k-points) on 16 vCPUs, summing to 15 min.", "BoltzTraP2, band interpolation and Boltzmann transport, 4 runs (12 atoms, 17 bands): from 6 s (93 irreducible k-points) to 20 s (1,513 irreducible k-points) on 4 vCPUs (AMD EPYC), summing to 45 s.", "BoltzTraP2, band interpolation and Boltzmann transport (12 atoms, 17 bands, 4,232 irreducible k-points): 65 s on 32 vCPUs (Intel Xeon).", "Together these used 4.6 vCPU-hours."]}}